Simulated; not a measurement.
{"formula": "FeV2O6", "space_group": "C2/m", "property": "magnetic ordering temperature, exchange couplings and magnons", "method": {"name": "r²SCAN+U (U = 2.5 eV on Fe and 1 eV on V) fit to collinear orders' energies, with a classical Monte Carlo", "program": "The DFT code and UppASD 6.0.2", "known_error": "On oxides and fluorides with a U it was mostly too low, and came within a quarter of the measured ordering temperature for 7 of 9 in our first test but only 1 of 11 in a second, where it gave 0.1 to 2 times the measured one, and it was far too high for a ferromagnetic iodide."}, "notes": ["These values belong to the calculated collinear order, which may well not be the real one, and another order would have others.", "The couplings are from the energies of collinear orders, with the relaxed crystal held. 18 runs were made, in cells of up to 36 atoms. The k-meshes have 24 to 60 points.", "The magnons are from linear spin-wave theory without anisotropy.", "The Curie–Weiss temperature is much rougher than an ordering temperature, and can have the wrong sign where couplings compete.", "A coupling's neighbours are the number of such pairs that an atom of its first site has, on average.", "With the same couplings, quantum spins S would have mean-field and Curie–Weiss temperatures (S + 1)/S times as large as these classical ones.", "With a U the couplings and magnons may still be too strong. Classical spins order too low, which can hide that in the temperature.", "The remaining notes are on the crystal's structure and ground state.", "In our tests on oxides, the gap in r²SCAN with a U missed measured ones by 0.5 eV on average, and was about as often too wide as too narrow.", "r²SCAN+U can choose the wrong magnetic order, or give one to a crystal that really has none."], "caution": "The crystal's structure or ground state is in some doubt; see the notes after the results.", "values": {"neel_temperature_K": 8.3, "mean_field_temperature_K": 12, "curie_weiss_temperature_K": 8.8, "model_keeps_the_order": true, "magnon_bandwidth_meV": 2.4, "fastest_magnon_speed_km_per_s": 0.31, "slowest_magnon_speed_km_per_s": 0.17, "mean_spins_with_what_they_induce_μB": {"Fe": 4.0}, "chief_couplings": [{"pair": "Fe–Fe", "distance_Å": 3.49, "neighbours": 2, "spins": "parallel", "J_meV": 0.47}, {"pair": "Fe–Fe", "distance_Å": 4.97, "neighbours": 4, "spins": "parallel", "J_meV": 0.49}, {"pair": "Fe–Fe", "distance_Å": 6.7, "neighbours": 2, "spins": "opposed", "J_meV": -0.14}, {"pair": "Fe–Fe", "distance_Å": 6.91, "neighbours": 4, "spins": "opposed", "J_meV": -0.04}, {"pair": "Fe–Fe", "distance_Å": 7.01, "neighbours": 4, "spins": "parallel", "J_meV": -0.05}]}, "structure": {"cell": {"a": 9.302, "b": 3.493, "c": 6.699, "beta": 110.43}, "sites": [["Fe", "2a", 0, 0, 0], ["V", "4i", 0.1973, 0, 0.6592], ["O", "4i", 0.0398, 0, 0.7256], ["O", "4i", 0.3049, 0, 0.4327], ["O", "4i", 0.3466, 0, 0.886]], "relaxed_in": "r²SCAN+U (U = 2.5 eV on Fe and 1 eV on V)", "starting_structure": "a calculated one from the Alexandria database"}, "ground_state": {"method": "r²SCAN+U", "program": "dft", "energy_above_hull_meV_per_atom": 13, "magnetic_order": "antiferromagnetic", "kind_of_order_is_decided_in_this_method": false}, "notes_on_the_results": {"notes": ["They are fitted to E = −Σ J e·e over pairs of unit vectors, so a positive J favours parallel spins. There are 6 couplings, out to 7.0 Å, which take in those of longer bonds. Of the couplings, 1 is too small to tell from none, and taken as none. The fit misses the energies by 0.02 meV per spin, where those energies span 2.2 meV per spin.", "All of one atom's couplings add up to: Fe +3.12 meV. In such a sum each counts as positive where it favours this order. In the model, parallel spins lie 0.42 meV per spin above this order, with the structure held.", "In the model this order is stable against every small turn, so no spiral, canting or other order lies lower.", "The remaining notes are on the crystal's structure and ground state.", "The magnetic order is undecided, since the lowest states are too close to rank with confidence."]}, "run_times": {"this_property": ["r²SCAN+U single point, 6 runs (18 atoms, spin-polarised): from 18 s (54 k-points) to 23 s (60 k-points) on 4 vCPUs (AMD EPYC), summing to 2.0 min.", "r²SCAN+U single point, 12 runs (spin-polarised): from 9 s (18 atoms, 60 k-points) to 45 s (36 atoms, 24 k-points) on 16 vCPUs, summing to 4.2 min.", "UppASD, classical Heisenberg Monte Carlo temperature scan with the model's ground state and spin waves (2 spins and 16 couplings per cell, supercells of some thousands of spins): 21 s on 16 vCPUs (AMD EPYC).", "Together these used 81 vCPU-minutes."]}}